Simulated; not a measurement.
{"formula": "NpFe2Ge2", "space_group": "C2/m", "property": "relaxed structure and formation energy", "method": {"name": "r²SCAN", "program": "dft", "known_error": "On compounds of Pa to Cm in our tests, with or without rVV10, it missed over 50 measured formation enthalpies by 0.07 to 0.08 eV per atom and 147 volumes by 2.2% on average."}, "notes": ["A learned potential took the relaxation's first steps, and DFT finished it. No distortion of lower symmetry was looked for, except any that an order of spins or orbitals brings, so the crystal may be unstable against one.", "The values with spin–orbit coupling rest on a further run, with no atom moved and the spins started along c. All the others leave it out. With Pa to Cm we haven't tested the coupling's effect on the formation energy, which can differ much between functionals.", "The hull is built from a list of measured and predicted phases of these elements, in the same method. Most of those were relaxed by a learned potential and then loosely by DFT, which in a few left the potential's cell as it was.", "In our tests the cohesive energies of 22 transition metals missed by 0.4 eV per atom on average, and a compound carries its elements' errors in proportion.", "In our tests the cohesive energies of Th to Cm missed by up to 1 eV per atom.", "The states at the Fermi level are averaged over about 0.1 eV.", "r²SCAN puts the magnetic metals Cr, Fe and Co too low in energy beside many of their compounds, so one that has been made can seem unstable, most of all where that element is among its competing phases. In our tests, the formation energies of CoSb, Co₂P, Zr₂Co, HfCo₂, FeGe, FeSi and Cr₃Si lay about 0.1 to 0.2 eV per atom above measured ones, but those of Pt's alloys with Cr or Fe (CrPt₃, FePt, FePt₃ and Fe₃Pt) lay about as far below.", "A partly filled 5f shell has several states in r²SCAN, and a calculation can end in one that is up to 0.1 eV per atom above the lowest, with another gap and another ranking of the magnetic orders. In our tests, r²SCAN's volumes for metals with moments on uranium, plutonium or americium ran from 6% too small to 15% too large. An order of the 5f electrons can distort a crystal far more here than it really does: in our tests it strained a cubic one by 3.5%.", "The moments on neptunium are the spins alone, without the orbital moment, which opposes the spin and is usually as large or larger. The real moments on neptunium, and their order, may be quite different, and in many such metals they vanish.", "Neptunium has no stable isotope, so this crystal is radioactive.", "DFT can miss strong correlation in the 5f bands of neptunium, so the real states at the Fermi level may be quite different.", "r²SCAN can give a metal moments that are too large, or that the real one lacks, and can choose the wrong order."], "structure": {"cell": {"a": 11.133, "b": 4.016, "c": 4.061, "beta": 108.41}, "sites": [["Np", "2a", 0, 0, 0], ["Fe", "4i", 0.2482, 0, 0.8008], ["Ge", "4i", 0.38, 0, 0.4134]], "relaxed_in": "r²SCAN", "before_relaxation": {"source": "a calculated one from the Materials Project", "left_out_as_compressed": true, "compared_with": "the relaxed cell, which is over 3% larger"}}, "values": {"formation_energy_eV_per_atom": -0.345, "energy_above_hull_meV_per_atom": 0, "cohesive_energy_eV_per_atom": 4.64, "band_gap_eV": 0.0, "states_at_fermi_level_per_eV_per_atom": 0.51, "unenhanced_sommerfeld_coefficient_mJ_per_K2_per_mol_of_atoms": 1.21, "density_g_per_cm3": 9.52, "volume_Å3_per_atom": 17.23, "magnetic_order": "antiferromagnetic", "kind_of_order_is_decided_in_this_method": true, "net_moment_μB_per_formula_unit": 0.0, "formation_energy_with_spin_orbit_eV_per_atom": -0.321, "band_gap_with_spin_orbit_eV": 0.0, "states_at_fermi_level_with_spin_orbit_per_eV_per_atom": 0.55, "dimensions_of_bonding": 3, "is_polar": false, "nearest_neighbours_Å": {"Fe–Ge": 2.46, "Np–Ge": 3.08}, "neighbours": {"Np": "8 Ge (4 at 3.08 and 4 at 3.17 Å) and 8 Fe (2 at 3.11, 4 at 3.33 and 2 at 3.54 Å)", "Fe": "4 Ge (3 at 2.46 and 1 at 2.47 Å), 2 Fe at 2.57 Å and 4 Np (1 at 3.11, 2 at 3.33 and 1 at 3.54 Å) [2 more Fe at 3.17 Å]", "Ge": "4 Fe (3 at 2.46 and 1 at 2.47 Å), 1 Ge at 2.54 Å and 4 Np (2 at 3.08 and 2 at 3.17 Å)"}, "lowest_mixture_of_other_formulas": [{"formula": "Np3Ge5", "space_group": "Fdd2", "share_of_atoms": 0.533, "formation_energy_eV_per_atom": -0.582, "structure_is_by_analogy": true}, {"formula": "Fe9Ge", "space_group": "C2/m", "share_of_atoms": 0.333, "formation_energy_eV_per_atom": -0.05, "structure_is_by_analogy": true}, {"formula": "Fe3Ge", "space_group": "Pm-3m", "share_of_atoms": 0.133, "formation_energy_eV_per_atom": -0.075, "structure_is_from": "the Materials Project"}], "energy_above_that_mixture_meV_per_atom": -8}, "notes_on_the_results": {"notes": ["The crystal's relaxation began in space group I4/mmm with 5 atoms in the primitive cell, and didn't keep that symmetry.", "The formation energy is relative to α-Np, ferromagnetic bcc Fe and diamond Ge.", "No other structure of this formula was found to lie lower."]}, "run_times": {"relaxation_and_ground_state": ["r²SCAN single point, 17 runs (spin-polarised): from 12 s (5 atoms, 128 k-points) to 2.6 min (10 atoms, 256 k-points, light settings) on 4 vCPUs (AMD EPYC), summing to 16 min.", "r²SCAN single point, 9 runs (spin-polarised): from 17 s to 3.3 min (both of those: 10 atoms, 288 k-points, light settings) on 16 vCPUs (AMD EPYC), summing to 13 min.", "r²SCAN relaxation, 3 runs (5 atoms, 512 k-points, spin-polarised): from 86 s (5 steps) to 2.4 min (7 steps) on 4 vCPUs (AMD EPYC), summing to 6.1 min.", "r²SCAN relaxation, 6 runs (spin-polarised): from 47 s (10 atoms, 240 k-points, 3 steps) to 21 min (20 atoms, 120 k-points, 15 steps) on 16 vCPUs (AMD EPYC), summing to 38 min.", "r²SCAN single point with band energies (10 atoms, 800 k-points, bands at 369 k-points, spin-polarised): 2.2 min on 16 vCPUs (AMD EPYC).", "r²SCAN single point with density of states (10 atoms, 128 k-points, 1,024-point k-mesh for the density of states, spin-polarised): 38 s on 16 vCPUs (AMD EPYC).", "r²SCAN+SOC single point with density of states (10 atoms, 128 k-points, 1,024-point k-mesh for the density of states): 7.7 min on 16 vCPUs (AMD EPYC).", "Together these used 18 vCPU-hours."]}}